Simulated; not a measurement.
{"subject": "Diffusion of one Sn adatom at an A step (with a square microfacet) of Co(0001)", "series": ["Adatoms at an A step (with a square microfacet) of Co(0001), in which the adatom changes", "Sn adatoms at an A step (with a square microfacet) of metals' close-packed faces, in which the substrate's metal changes"], "substrate": "The cell has Co₁₀₈ and one adatom, in 7.55 × 17.90 Å at 90°, and is 24.5 Å high. It was cut from the hcp crystal (a = 2.516 Å in RPBE, and r²SCAN+rVV10's c/a of 1.626), with close-packed rows along x, and its lowest 54 atoms are held. The slab is the vicinal (1 0 -1 8) face, whose straight steps have no kinks and lie only four or five rows apart. In RPBE the slab's moments of over 0.3 μB are all parallel. The clean slab was relaxed in each semilocal method, also from one random shake, which found nothing lower by over 0.02 eV. No other reconstruction was tried, whatever the real face does.", "method": {"RPBE": "Plane-wave PAW in the DFT code, with a cutoff of 420 eV (the middle of a smooth one), 4 × 2 k-points shifted off Γ, Gaussian smearing of 0.15 eV extrapolated to zero, and a dipole correction. Spin is collinear, with a free moment. Each site and saddle is converged to 0.03 eV/Å on DFT's own forces, and each saddle's DFT curvature along its path is negative or nearly zero, unless a doubt says otherwise. Forces had an SCF tolerance of 1e-6 eV an atom, which is looser than the default. Each energy had the default, and the program's search for lower electronic states. In a magnetic slab that search keeps the order of the slab's moments.", "r²SCAN+rVV10": "Converged in the same way at its own lattice constant (-2.1%), with a cutoff of 510 eV. RPBE's points didn't give its barriers, so it had a search of its own, from those paths.", "search": "The learned potential PET-OMat-S v1.0.0, corrected to this case's 30 RPBE points, proposed the structures. From 16 unlike places it found 5 sites and traced 5 paths between sites, and 1 exchange with one surface atom, of which DFT followed the lowest if it came within about 0.6 eV of the hops. Every energy here is DFT's, but which sites a saddle joins, and the stability of each point in other directions, rest on that corrected potential.", "left_out": "The energies have no zero-point or thermal part, and no spin–orbit coupling. The cell is neutral, and the surface has no defects but those named."}, "known_errors": ["Against 5 measured barriers along steps, r²SCAN+rVV10's median error is 35% (0.27 eV), and against 10 measured Ehrlich–Schwoebel barriers it is 0.15 eV (120% of their mean size), with 0.68 eV the worst. PBEsol's are 39% and 136%, and RPBE's 30% and 98%. Always guessing the median measured value would err by 18% and 0.05 eV (44%), so both miss our marks. It was noticed afterwards that one measured descent probably counts from a trap at the step's brink. Counted so, r²SCAN+rVV10's median error falls to 0.10 eV (85%), which still misses. Real steps have kinks, at which descent can be easier. On flat faces, mostly of metals, r²SCAN+rVV10's barriers have a median error of 26% against 87 measurements, which misses our mark of 20%.", "Against 26 measured adsorption energies of metal atoms, nearly all on metals, r²SCAN+rVV10's median error is 26% (0.53 eV; always guessing the measured median gives 15%), and it binds too strongly in 21. That misses our mark of 10%.", "A harder search from other starts, begun on another potential, was made for 7 random cases of this sort (1 slower one had not ended, and may do worse). It changed none of 27 barriers by over 0.03 eV, and 1 more had a value in only one of the searches. Rearranged structures are only met by chance, and it met one over 0.1 eV below the usual search's lowest in none of those cases.", "In 4 random cases at steps, one more layer with a finer k-mesh and more vacuum changed barriers by a mean of 0.02 eV (4% of their mean size) and at most 0.05 eV, and adsorption energies by a mean of 0.01 eV (1% or less of their mean size) and at most 0.01 eV. It changed one case's Ehrlich–Schwoebel barriers by more, from +0.09 to -0.06 eV by a hop, and from -0.07 to -0.16 by exchange. Wider terraces weren't tried. "], "meanings": "An adsorption energy is from the clean slab and the free atom, and is negative where the atom binds. The terrace's hop runs along the step, between the first and second rows behind the edge's own. A barrier for descending counts from the lowest site at the brink, or from the terrace's if the brink has none. An Ehrlich–Schwoebel barrier is the descent's saddle less that of the terrace's hop. In an exchange the adatom takes the place of an atom of the edge, and pushes it out to the step's foot. Exchange on the terrace and along the foot isn't covered, though on some (100) faces it is the terrace's easier move.", "energies_eV": {"barrier for hopping on the terrace": {"RPBE": 0.032, "r²SCAN+rVV10": 0.043}, "barrier for hopping along the step's foot": {"RPBE": 0.222, "r²SCAN+rVV10": 0.199}, "barrier for descending by a hop": {"RPBE": 0.484, "r²SCAN+rVV10": 0.617}, "Ehrlich–Schwoebel barrier, by a hop": {"RPBE": 0.452, "r²SCAN+rVV10": 0.558}, "barrier for descending by exchange": {"RPBE": 0.549, "r²SCAN+rVV10": 0.391}, "Ehrlich–Schwoebel barrier, by exchange": {"RPBE": 0.517, "r²SCAN+rVV10": 0.333}, "energy at the step's foot, from the terrace": {"RPBE": -0.606, "r²SCAN+rVV10": -0.673}, "adsorption energy at the step's foot": {"RPBE": -4.039, "r²SCAN+rVV10": -4.802}}, "rates_per_second": {"about": "At 25, 100, 250 and 400 °C, for crossing one copy of that saddle from the site that its barrier counts from, by transition-state theory with no tunnelling or recrossing. Every method takes RPBE's prefactors, which treat the adatom alone, on a held slab, as a quantum harmonic oscillator. The prefactors haven't been checked against measurements, and an error of 0.1 eV in a barrier changes a rate 49-fold at 25 °C and 5.6-fold at 400 °C.", "hopping on the terrace": {"prefactor": "6.8e11, 6.8e11, 6.8e11, 6.8e11 (from vibrations of 0.9, 1.5 and 4.0 THz at the site, and 1.8 and 4.1 THz across the saddle)", "RPBE": "2.0e11, 2.5e11, 3.4e11, 3.9e11", "r²SCAN+rVV10": "1.3e11, 1.8e11, 2.6e11, 3.3e11"}, "hopping along the step's foot": {"prefactor": "1.7e12, 1.7e12, 1.7e12, 1.7e12 (from vibrations of 1.6, 2.8 and 3.4 THz at the site, and 2.5 and 3.7 THz across the saddle)", "RPBE": "3.1e8, 1.7e9, 1.3e10, 3.8e10", "r²SCAN+rVV10": "7.5e8, 3.6e9, 2.1e10, 5.6e10"}, "descending by a hop": {"prefactor": "6.9e11, 6.9e11, 6.9e11, 6.9e11 (from vibrations of 0.9, 1.5 and 4.0 THz at the site, and 1.8 and 4.1 THz across the saddle)", "RPBE": "4.6e3, 2.0e5, 1.5e7, 1.7e8", "r²SCAN+rVV10": "2.6e1, 3.2e3, 7.9e5, 1.7e7"}, "descending by exchange": {"prefactor": "6.8e11, 6.8e11, 6.8e11, 6.8e11 (assumed to be that for hopping on the terrace, so these rates may be tenfold off or more)", "RPBE": "3.6e2, 2.6e4, 3.5e6, 5.3e7", "r²SCAN+rVV10": "1.7e5, 3.6e6, 1.2e8, 8.1e8"}}, "sites_and_saddles_in_RPBE": {"terrace site": {"nearest_neighbours_A": "2 Co at 2.60, 1 Co at 2.72", "distance_beyond_the_edge's_row_A": -2.65, "height_over_the_edge's_row_A": 2.23, "most_displaced_atom_of_the_slab": "Co, by 0.05 Å", "adatom's_Bader_charge_e": 0.3, "adatom's_Hirshfeld_moment_muB_along_the_top_layer's": -0.29, "change_in_the_work_function_eV": -0.1, "atoms_around_the_adatom_A": "Sn 0.00 0.00 0.00; Co 1.30 1.02 -2.01; Co -1.30 1.02 -2.01; Co 0.00 -1.14 -2.47; Co 0.00 3.04 -1.55; Co 2.51 -1.11 -2.47; Co -2.51 -1.11 -2.47; Co 0.00 0.74 -4.08"}, "saddle on the terrace": {"energy_over_the_terrace_site_eV": 0.032, "nearest_neighbours_A": "1 Co at 2.55, 1 Co at 2.58, 1 Co at 3.01, 1 Co at 3.06", "distance_beyond_the_edge's_row_A": -3.18, "height_over_the_edge's_row_A": 2.24, "most_displaced_atom_of_the_slab": "Co, by 0.08 Å", "adatom's_Bader_charge_e": 0.31, "adatom's_Hirshfeld_moment_muB_along_the_top_layer's": -0.28, "change_in_the_work_function_eV": -0.11, "adatom's_rough_share_of_the_motion_along_the_path": 0.99, "atoms_around_the_adatom_A": "Sn 0.00 0.00 0.00; Co -0.62 1.58 -1.91; Co 0.70 -0.64 -2.39; Co -1.81 -0.59 -2.33; Co 1.91 1.49 -1.86; Co -3.11 1.51 -1.90; Co 0.66 3.61 -1.46; Co -0.58 -2.72 -2.85; Co 3.20 -0.60 -2.37"}, "saddle of the descent by a hop": {"energy_over_the_terrace_site_eV": 0.484, "nearest_neighbours_A": "2 Co at 2.53", "distance_beyond_the_edge's_row_A": 0.9, "height_over_the_edge's_row_A": 1.99, "most_displaced_atom_of_the_slab": "Co, by 0.04 Å", "adatom's_Bader_charge_e": 0.28, "adatom's_Hirshfeld_moment_muB_along_the_top_layer's": -0.39, "change_in_the_work_function_eV": -0.09, "adatom's_rough_share_of_the_motion_along_the_path": 0.99, "atoms_around_the_adatom_A": "Sn 0.00 0.00 0.00; Co -1.27 -0.45 -2.14; Co 1.28 -0.44 -2.14; Co 0.01 -2.51 -2.56; Co -1.25 1.49 -3.63; Co 1.27 1.49 -3.63"}, "saddle of the descent by exchange": {"energy_over_the_terrace_site_eV": 0.549, "nearest_neighbours_A": "2 Co at 2.59, 1 Co at 2.70, 1 Co at 2.80", "distance_beyond_the_edge's_row_A": -0.56, "height_over_the_edge's_row_A": 1.73, "most_displaced_atom_of_the_slab": "Co, by 1.27 Å, with its neighbours 1 Co at 2.22, 1 Co at 2.29, 1 Co at 2.57, 1 Co at 2.58, 1 Sn at 2.59 Å", "adatom's_Bader_charge_e": 0.13, "adatom's_Hirshfeld_moment_muB_along_the_top_layer's": -0.14, "change_in_the_work_function_eV": -0.02, "adatom's_rough_share_of_the_motion_along_the_path": 0.2, "atoms_around_the_adatom_A": "Sn 0.00 0.00 0.00; Co -0.92 1.99 -1.38; Co 1.06 -1.27 -2.00; Co -1.49 -1.13 -1.95; Co 2.19 0.86 -1.52; Co -2.91 0.86 -1.51; Co 0.99 0.71 -3.55; Co -1.48 0.74 -3.55; Co -0.23 -3.28 -2.49"}, "site at the step's foot": {"energy_over_the_terrace_site_eV": -0.606, "nearest_neighbours_A": "1 Co at 2.64, 2 Co at 2.73, 1 Co at 2.75, 1 Co at 2.76", "distance_beyond_the_edge's_row_A": 2.41, "height_over_the_edge's_row_A": 0.34, "most_displaced_atom_of_the_slab": "Co, by 0.05 Å", "adatom's_Bader_charge_e": 0.23, "adatom's_Hirshfeld_moment_muB_along_the_top_layer's": -0.19, "change_in_the_work_function_eV": 0.01, "atoms_around_the_adatom_A": "Sn 0.00 0.00 0.00; Co 0.00 1.79 -1.94; Co -1.27 -2.26 -0.86; Co 1.27 -2.26 -0.86; Co -1.29 -0.36 -2.41; Co 1.29 -0.36 -2.41; Co -2.51 1.76 -1.96; Co 2.51 1.76 -1.96; Co 0.00 -2.50 -2.93"}, "saddle along the step's foot": {"energy_over_the_terrace_site_eV": -0.384, "nearest_neighbours_A": "1 Co at 2.61, 1 Co at 2.68, 2 Co at 2.77", "distance_beyond_the_edge's_row_A": 2.67, "height_over_the_edge's_row_A": 0.3, "most_displaced_atom_of_the_slab": "Co, by 0.13 Å", "adatom's_Bader_charge_e": 0.25, "adatom's_Hirshfeld_moment_muB_along_the_top_layer's": -0.17, "change_in_the_work_function_eV": -0.01, "adatom's_rough_share_of_the_motion_along_the_path": 0.96, "atoms_around_the_adatom_A": "Sn 0.00 0.00 0.00; Co 0.00 -0.65 -2.53; Co 0.00 -2.52 -0.89; Co -1.25 1.50 -1.96; Co 1.26 1.50 -1.96; Co -2.51 -0.61 -2.38; Co 2.52 -0.61 -2.39; Co -2.50 -2.52 -0.88; Co 2.50 -2.51 -0.88; Co 0.00 3.60 -1.52"}}, "clean_surface": {"work_function_eV": {"RPBE": 4.43, "r²SCAN+rVV10": 4.72}, "largest_Hirshfeld_moment_of_an_atom_muB": {"RPBE": 1.9, "r²SCAN+rVV10": 2.0}}, "free_atom": {"moment_muB": {"RPBE": 2.0, "r²SCAN+rVV10": 2.0}}, "run_times": ["r²SCAN+rVV10 relaxation of a bulk metal in the DFT code (2 atoms): 14 s on 8 vCPUs (AMD EPYC).", "r²SCAN+rVV10 relaxation of a clean slab (108 atoms): 966 s on 16 vCPUs (AMD EPYC).", "RPBE relaxation of a bulk metal in the DFT code (2 atoms): 13 s on 8 vCPUs (AMD EPYC).", "RPBE relaxation of a clean slab, 2 runs (108 atoms): 85 to 356 s each on 16 vCPUs (AMD EPYC).", "search for sites and paths on the learned potential PET-OMat-S v1.0.0 (109 atoms): 122 s on 8 vCPUs (Intel Xeon).", "RPBE single points that steer the search in the DFT code, 6 runs (109 atoms): 218 to 659 s each on 16 vCPUs (AMD EPYC, Intel Xeon).", "search for sites and paths on the learned potential PET-OMat-S v1.0.0, corrected to the DFT points so far, 7 runs (109 atoms): 210 to 761 s each on 8 vCPUs (AMD EPYC).", "RPBE points that settle a minimum, and its search for lower states, in the DFT code, 4 runs (109 atoms): 401 to 800 s each on 16 vCPUs (AMD EPYC, Intel Xeon).", "RPBE points that settle a saddle, and its search for lower states, in the DFT code, 4 runs (109 atoms): 528 to 1,238 s each on 16 vCPUs (AMD EPYC, Intel Xeon).", "RPBE single point of a clean slab, with the search for lower states, in the DFT code (108 atoms): 339 s on 16 vCPUs (AMD EPYC).", "RPBE states of a free atom in the DFT code (1 atoms): 39 s on 8 vCPUs (AMD EPYC).", "RPBE single points for the adatom's vibrations in the DFT code, 5 runs (109 atoms): 671 to 2,760 s each on 16 vCPUs (Intel Xeon).", "r²SCAN+rVV10 single point of a clean slab, with the search for lower states, in the DFT code (108 atoms): 1,022 s on 16 vCPUs (AMD EPYC).", "r²SCAN+rVV10 states of a free atom in the DFT code (1 atoms): 259 s on 8 vCPUs (AMD EPYC).", "r²SCAN+rVV10 points that settle a minimum, and its search for lower states, in the DFT code, 2 runs (109 atoms): 1,180 to 1,241 s each on 32 vCPUs (AMD EPYC, Intel Xeon).", "r²SCAN+rVV10 points that settle a saddle, and its search for lower states, in the DFT code, 4 runs (109 atoms): 1,143 to 2,793 s each on 32 vCPUs (AMD EPYC, Intel Xeon).", "r²SCAN+rVV10 single points that steer the search in the DFT code, 2 runs (109 atoms): 677 to 905 s each on 16 vCPUs (AMD EPYC 9755, Intel Xeon 6975P-C).", "r²SCAN+rVV10 points that settle a minimum, and its search for lower states, in the DFT code (109 atoms): 3,124 s on 16 vCPUs (Intel Xeon)."]}